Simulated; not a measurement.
{"formula": "Sm(IO3)3", "space_group": "P2_1/c", "property": "point defect", "of": {"defect": "Zr on Sm's site"}, "method": {"name": "r²SCAN supercell at one k-point, searched from several starting structures in PBEsol, corrected for its size, and set against HSE06's band edges", "program": "VASP 6.6.1, with our DFT code for the band edges and the permittivity, and pydefect 0.10.1 for the correction"}, "notes": ["Charges from +1 to −3 were calculated, in a supercell of 104 atoms whose images lie 11.2 Å apart. There, at one mean-value k-point, away from Γ, VASP relaxed 20 defect structures with PBEsol, and then, with r²SCAN, the best at each charge that the defect held. A relaxation stops, often at its first step in the second functional, once it is predicted to gain under 4 meV more in the first or 8 meV in the second, and that gain is counted. One that runs out of steps may have up to 50 meV left. The size correction (after Kumagai and Oba) uses a static permittivity of 7.9 to 9.7 by axis.", "Each charge's spin was chosen at a k-point that splits degenerate levels, and in PBEsol unless another came close there, so a higher one may be the true one. Only the nearest neighbours are listed, so longer bonds may be left out.", "The remaining notes are on the crystal's structure and ground state.", "Sm is calculated as trivalent, with its 4f electrons held in the core, so their moment and levels are left out. Its PAW file is pslibrary's, regenerated with an added f projector that was set by agreement with VASP.", "Sm's empty 4f level may really lie below the conduction band, and narrow the gap.", "The gap in r²SCAN is usually too narrow, unless a real 4f level lies inside it.", "The ground state's values with spin–orbit coupling are our DFT code's without it, plus the changes that VASP finds in r²SCAN, since our DFT code can't add it with our PAW files that hold 4f electrons in the core."], "caution": "Some of these results are doubtful; see the notes after them.", "structure": {"cell": {"a": 7.205, "b": 8.596, "c": 13.499, "beta": 99.6}, "sites": [["Sm", "4e", 0.1736, 0.2433, 0.1444], ["I", "4e", 0.1692, 0.7061, 0.112], ["I", "4e", 0.2681, 0.0223, 0.8904], ["I", "4e", 0.3282, 0.544, 0.8578], ["O", "4e", 0.0224, 0.5232, 0.3873], ["O", "4e", 0.0283, 0.1691, 0.4864], ["O", "4e", 0.1478, 0.6919, 0.825], ["O", "4e", 0.1586, 0.5274, 0.1824], ["O", "4e", 0.233, 0.2086, 0.8256], ["O", "4e", 0.3207, 0.0792, 0.0205], ["O", "4e", 0.338, 0.0285, 0.2327], ["O", "4e", 0.3627, 0.6641, 0.0466], ["O", "4e", 0.4745, 0.1727, 0.6354]], "relaxed_in": "r²SCAN", "starting_structure": "a calculated one from the Materials Project"}, "values": {"stable_charges": null, "transition_levels": null, "formation_energy_with_fermi_level_at_valence_band_top_eV": null, "formation_energy_with_fermi_level_in_mid_gap_eV": null}, "ground_state": {"method": "r²SCAN", "program": "our DFT code", "energy_above_hull_meV_per_atom": 6, "magnetic_order_without_4f_moments": "none"}, "notes_on_the_results": {"notes": ["The band edges are HSE06's, by our DFT code, 5.0 eV apart. Aligned by the mean electrostatic potential, HSE06's valence-band top lies 0.60 eV below r²SCAN's, and its conduction-band bottom 0.37 eV above r²SCAN's, whose gap is 4.03 eV with the supercell's settings. These values leave out spin–orbit coupling, which narrows the ground state's gap by 0.04 eV. The 4f electrons of Sm are held in the core, so any band edge, level or trapping that they would bring is left out. Unless it is said below, a deep level stays put while those edges move, so its depth changes by that edge's shift.", "The defect's levels aren't settled, since at a charge of −2 a run didn't finish or didn't settle, and at a charge of −3 the whole cell rearranged. Started from the same rearrangement, the perfect supercell gains nothing that matters in PBEsol, so the rearrangement is the defect's own, and reaches too far for this cell.", "The study goes on without counting those runs of the defect, so none of the numbers below is settled. As the Fermi level rises through the gap, the defect's charge goes from +1 to −1, then −3. (+1/−1) lies 3.02 eV above the valence-band top and 1.97 eV below the conduction-band bottom. It takes more than one electron at once (negative U), and there the charge 0 lies 0.34 eV higher. (−1/−3) lies 4.10 eV above the valence-band top and 0.89 eV below the conduction-band bottom. It takes more than one electron at once (negative U), and there the charge −2 lies 0.33 eV higher. A missing state could only deepen the donor level.", "At a charge of +1, it has 8 O at 2.11 to 2.55 Å, where Sm had 8 O at 2.31 to 2.55 Å. At a charge of −1, it has 8 O at 1.91 to 2.61 Å, where Sm had 8 O at 2.31 to 2.55 Å, and lies 0.3 Å off the site, and 2 O atoms have moved 1.0 to 1.1 Å off their sites. At a charge of −3, it has 7 O at 1.92 to 2.42 Å, where Sm had 8 O at 2.31 to 2.55 Å (of which 1 O is now 2.74 Å away), and 2 O atoms have moved 1.1 Å off their sites.", "Formation energy, not settled: 1.81 eV with the Fermi level in mid-gap (−0.68 eV at the valence-band top and −1.42 eV at the conduction-band bottom), with chemical potentials, counted from the elements at 0 K, of −11.12 eV for Zr and −9.99 eV for Sm, in equilibrium with I₂ gas at 1000 K and 1 bar, solid Sm₃IO₈ (structure by analogy) and solid ZrO₂ from the Materials Project. By these energies the crystal can't form from I₂ and O₂ at 1000 K and 1 bar (−1.06 eV for I and −1.10 eV for O), so the growth that needs the least of those gases is taken, whether or not it is the best. Where the energy is below zero, the defect would form until it had moved the Fermi level. The competing phases have Sm only as trivalent, so a real phase with another valence could raise the defect's least cost.", "At a charge of −1 the defect can capture a hole from the valence-band top, which frees 2.68 eV. Its luminescence isn't settled, since its levels aren't, so these numbers are only for information. The atoms then move, by 7.9 amu^½ Å in mass-weighted distance, and give 0.86 eV to phonons, so the emission peaks at 1.83 eV. Of that relaxation, 0.18 eV is the correction for the cell's size, mostly for the ions' polarisation beyond it. The motion and its forces are only those within the cell. By the forces that set off that motion, the phonons' mean energy is 50 meV, and so the Huang–Rhys factor is 17. That makes the band 0.49 eV wide at half its height in the cold, and 0.56 eV at 300 K. The two states' parabolas cross 0.97 eV up, which is the classical barrier to capture without light. Any error in HSE06's gap passes into these energies. This capture is at the level (0/−1), 2.68 eV above the valence-band top and 2.31 eV below the conduction-band bottom. That isn't among the levels above, since the state at a charge of 0 misses being stable by 0.34 eV where it comes nearest. In that state, with one unpaired electron and 66% of the atoms' spin on one I and one O, it has 8 O at 1.98 to 2.59 Å, where Sm had 8 O at 2.31 to 2.55 Å, and one O atom has moved 0.7 Å off its site.", "At a charge of −2 and −3 at least one starting structure didn't settle, or rearranged the whole cell, and is left out. Where Zr has a partly filled d or f shell, its levels are less sure, since r²SCAN misplaces such a shell.", "These further numbers aren't settled. Another state at a charge of −3 isn't counted, since the whole cell rearranged. If it is counted, then by r²SCAN's own states, at +1, 0, −1, −2 and −3, (−1/−3) lies 0.99 eV below the conduction-band bottom.", "The remaining notes are on the crystal's structure and ground state.", "The crystal lies 6 meV per atom above another structure of this formula, one built by analogy with a form of PrI₃O₉, in space group P2_1/c too but with its atoms arranged differently."], "on_the_method": {"known_error": "Twenty donors' levels were 0.15 eV from measured ones on average, but the seven deeper than 0.1 eV were 0.4 off and the worst 1.4; formation energies were 0.5 eV off for Schottky and Frenkel pairs, nearly all in halides, and a like calculation of neutral oxygen vacancies was 0.8 eV off."}}, "run_times": {"this_property": ["Our DFT code, r²SCAN single point (52 atoms, 18 k-points): 10 s on 16 vCPUs (AMD EPYC).", "Our DFT code, HSE06 single point with band energies (52 atoms, 8 k-points, bands at 1 k-point): 6.9 min on 32 vCPUs (Intel Xeon).", "Our DFT code, r²SCAN single point with band energies (52 atoms, 24 k-points, bands at 4 k-points): 12 s on 16 vCPUs (AMD EPYC).", "Our DFT code, r²SCAN DFPT Γ-point phonons, permittivity and Born charges with their ground state (52 atoms, 18 k-points): 83 min on 16 vCPUs (AMD EPYC).", "pydefect, finite-size charge corrections, 23 runs: 1 to 3 s each on 4 vCPUs, summing to 50 s.", "Its runs, timed or not, include those on the perfect crystal, and any on an element, but not those behind its hull of competing phases."]}}